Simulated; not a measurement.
{"formula": "C15H18ClF2NO", "space_group": "C2", "property": "orbital make-up of the electronic states", "method": {"name": "r²SCAN+rVV10, with Löwdin's projections of the states", "program": "our DFT code", "known_error": "In our tests on 61 crystals, our DFT code and VASP agreed within 0.05 eV on a centre and 1 point on a share nine times in ten, but another choice of orbitals often changes a share by 10 to 60% of itself, and typically moves a centre by 0.1 eV, or by 0.3 for an early metal's d and 0.7 for a metal's p."}, "notes": ["Our DFT code projects the states on free atoms' orbitals, made orthogonal by Löwdin's method, and our own script averages over energy, so counts and shares are approximate.", "A shell's centre is the mean energy of the middle 80% of its filled states, over all its element's atoms, and its marks are the means around their 10% and 90% points. Its count includes its share of the bonds, so a formally empty shell has one too.", "Energies are from the valence-band top, and states are counted down to −12 eV. A shell may have gaps between its marks, so its centre is a mean and needn't be a level. Weight in a distant band can pull a mark far out, and the centre too.", "The shares of the highest filled and the lowest empty state are means over any states that are degenerate with them. Those within 0.3 eV can differ, since a flatter band nearby can outweigh that state.", "The rest of the states lies in shells that aren't named, such as most elements' outer s, or in no orbital, as between the atoms.", "The remaining notes are on the crystal's structure and ground state.", "In a crystal of molecules, the gap in r²SCAN+rVV10 was typically 35 to 45% narrower than by G₀W₀ in our tests."], "caution": "Some of these results are doubtful; see the notes after them.", "structure": {"cell": {"a": 14.669, "b": 11.413, "c": 8.807, "beta": 117.15}, "sites": [["C", "4c", 0.0647, 0, 0.3286], ["C", "4c", 0.071, 0.3934, 0.8328], ["C", "4c", 0.0872, 0.6639, 0.301], ["C", "4c", 0.1123, 0.9893, 0.2089], ["C", "4c", 0.1183, 0.2485, 0.6965], ["C", "4c", 0.123, 0.6198, 0.1907], ["C", "4c", 0.1239, 0.488, 0.7804], ["C", "4c", 0.1374, 0.6347, 0.4733], ["C", "4c", 0.148, 0.0912, 0.1471], ["C", "4c", 0.1399, 0.9527, 0.5042], ["C", "4c", 0.1757, 0.3344, 0.6409], ["C", "4c", 0.2099, 0.5496, 0.2531], ["C", "4c", 0.2223, 0.5602, 0.535], ["C", "4c", 0.2275, 0.0188, 0.2847], ["C", "4c", 0.2387, 0.0202, 0.5747], ["H", "4c", -0.0071, 0.9511, 0.275], ["H", "4c", 0.0042, 0.4312, 0.8384], ["H", "4c", 0.0207, 0.7213, 0.2531], ["H", "4c", 0.0469, 0.092, 0.3382], ["H", "4c", 0.0709, 0.5223, 0.6556], ["H", "4c", 0.0864, 0.6449, 0.0574], ["H", "4c", 0.087, 0.1795, 0.6008], ["H", "4c", 0.0894, 0.9153, 0.1213], ["H", "4c", 0.1124, 0.6723, 0.5613], ["H", "4c", 0.1231, 0.3571, 0.958], ["H", "4c", 0.1082, 0.9563, 0.5947], ["H", "4c", 0.1257, 0.3698, 0.5151], ["H", "4c", 0.1525, 0.5606, 0.8709], ["H", "4c", 0.1704, 0.2099, 0.8192], ["H", "4c", 0.1545, 0.8598, 0.493], ["H", "4c", 0.2407, 0.5177, 0.1696], ["H", "4c", 0.2427, 0.2933, 0.6406], ["H", "4c", 0.2374, 0.8979, 0.1134], ["O", "4c", 0.0346, 0.303, 0.708], ["N", "4c", 0.2127, 0.4351, 0.7644], ["Cl", "4c", 0.1617, 0.8078, 0.9015], ["F", "4c", 0.1312, 0.2008, 0.1834], ["F", "4c", 0.1403, 0.0874, 0.9888]], "relaxed_in": "r²SCAN+rVV10", "starting_structure": "a measured one from the Crystallography Open Database"}, "values": {"filled_shells": {"C 2p": {"electrons_per_atom": 2.8, "centre_eV": -4.8, "lower_mark_eV": -9.2, "upper_mark_eV": -1.1}, "H 1s": {"electrons_per_atom": 0.7, "centre_eV": -5.33, "lower_mark_eV": -9.9, "upper_mark_eV": -2.3}, "O 2p": {"electrons_per_atom": 4.5, "centre_eV": -3.56, "lower_mark_eV": -8.6, "upper_mark_eV": -0.5}, "N 2p": {"electrons_per_atom": 3.3, "centre_eV": -7.42, "lower_mark_eV": -11.1, "upper_mark_eV": -3.0}, "Cl 3p": {"electrons_per_atom": 5.7, "centre_eV": -0.27, "lower_mark_eV": -1.1, "upper_mark_eV": 0.0}, "F 2p": {"electrons_per_atom": 5.3, "centre_eV": -5.91, "lower_mark_eV": -9.7, "upper_mark_eV": -3.4}}, "shares_within_0.3_eV_of_the_valence_band_top_percent": {"Cl 3p": 75, "C 2p": 14, "O 2p": 7, "H 1s": 2, "N 2p": 1, "the rest": 2}, "shares_within_0.3_eV_of_the_conduction_band_bottom_percent": {"C 2p": 86, "H 1s": 3, "N 2p": 2, "F 2p": 1, "the rest": 8}, "shares_of_the_highest_filled_state_percent": {"Cl 3p": 66, "O 2p": 17, "C 2p": 11, "H 1s": 3, "N 2p": 1, "the rest": 2}, "shares_of_the_lowest_empty_state_percent": {"C 2p": 85, "H 1s": 4, "N 2p": 2, "F 2p": 1, "the rest": 8}}, "ground_state": {"method": "r²SCAN+rVV10", "program": "our DFT code", "energy_above_hull_meV_per_atom": 225, "magnetic_order": "none"}, "notes_on_the_results": {"notes": ["What a shell has below the lowest energy that is counted, as in the 2s bands of N, O and F, is left out, so its count can be short. That limit may run through a band here, so the marks and centres of N 2p may depend on it.", "The remaining notes are on the crystal's structure and ground state.", "Its volume ends 6% smaller than in the measured structure from which it began. The calculation leaves out thermal and zero-point expansion."]}, "run_times": {"this_property": ["Our DFT code, r²SCAN+rVV10 single point with density of states (76 atoms, 36 k-points, 7×7×7 k-mesh for the density of states): 3.6 min on 16 vCPUs (AMD EPYC)."]}}